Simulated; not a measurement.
{"formula": "Pd2Al3", "space_group": "P-3m1", "property": "a calculation that gave no result", "of": {"calculation": "a search for hops in a learned potential", "settings": {"ion": "Al", "by": "vacancy"}}, "method": {"name": "a search for hops in a learned potential, for the crystal as relaxed in r²SCAN", "program": "UPET 0.3.1, and the DFT code"}, "structure": {"cell": {"a": 4.219, "c": 5.158}, "sites": [["Pd", "2d", "1/3", "2/3", 0.1572], ["Al", "1a", 0, 0, 0], ["Al", "2d", "1/3", "2/3", 0.6458]], "relaxed_in": "r²SCAN", "starting_structure": "a calculated one from the Materials Project"}, "ground_state": {"method": "r²SCAN", "program": "dft", "energy_above_hull_meV_per_atom": 0, "magnetic_order": "none"}, "notes_on_the_results": {"notes": ["No barrier is given for Al by vacancies, since the lowest path that was found between Al's own sites needs a hop of 3.04 Å, while Pd's lie 2.52 Å from them, so that a cycle of jumps through those, which isn't tried, may be lower. So DFT had no sound path to calculate. The search ran in the learned potential PET-MAD, in a supercell of 45 atoms that repeats every 8.9 Å, with the crystal's lattice held. The vacancy and its saddles were then relaxed again in a cell of 270 atoms (15.5 Å), whose energies are given. The vacancy is lowest at Al1. It is 0.26 eV higher at Al2. Energies are counted from the vacancy's lowest form. The vacancy's lowest hops are one from Al1 to Al2, of 3.04 Å along ⟨−1 1 1⟩, with its saddle at 0.97 eV; one from Al2 to Al2, of 2.86 Å, at 1.05 eV. Of 6 candidate hops, 2 were followed to a saddle. As the potential relaxes them, without DFT, the hops that it followed to a saddle cross the crystal in the ab plane at 0.97 eV, which fails a check and may be far off. That figure doesn't count as a value. Every barrier, place, length and energy here, but the perfect crystal's, comes from structures that the learned potential relaxed and DFT didn't. Within one search, any second potential only recalculates the energies, with no atom moved, and its figures aren't given here."]}, "run_times": {"this_calculation": ["The learned potential PET-MAD, relaxations and nudged elastic bands for a vacancy's hops (44 atoms, at least 2 paths, minima and saddles relaxed again with 269 atoms): 78 s on 16 vCPUs (Intel Xeon)."]}}